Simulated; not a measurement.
{"formula": "Li2PdH2", "space_group": "I4/mmm", "property": "Bader charges", "method": {"name": "r²SCAN, with Bader's analysis of the density", "program": "our DFT code", "known_error": "In our tests on over 100 crystals, our DFT code's and VASP's mean charges of an element differed by 0.01 e in the median, and by about 0.3 e at most, in perchlorates, where our DFT code's match a calculation with all the electrons."}, "notes": ["A Bader charge is not an oxidation state: in a salt it's usually smaller, and in an alloy it also counts how the atoms share the space.", "Our own script averages the atoms' charges, and gives any maximum of the density on a bond between two like atoms of a non-metal or metalloid to those atoms.", "Electrons between the atoms, as in an electride, count as an atom's unless the density has a maximum there."], "values": {"mean_charges_e": {"Li": 0.87, "Pd": -0.65, "H": -0.55}, "mean_basin_volumes_Å3": {"Li": 3.4, "Pd": 22.6, "H": 9.7}}, "structure": {"cell": {"a": 3.089, "c": 10.265}, "sites": [["Li", "4e", 0, 0, 0.3543], ["Pd", "2a", 0, 0, 0], ["H", "4e", 0, 0, 0.1627]], "relaxed_in": "r²SCAN", "starting_structure": "a calculated one from the Materials Project"}, "ground_state": {"method": "r²SCAN", "program": "our DFT code", "energy_above_hull_meV_per_atom": 0, "magnetic_order": "none"}, "run_times": {"this_property": ["Our DFT code, r²SCAN single point with Bader charges (5 atoms, 1,728 k-points): 4 s on 4 vCPUs (AMD EPYC)."]}}